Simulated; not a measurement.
{"material": "amorphous Hf₇₆Ta₂₄ oxide", "family": "optical oxide films and glasses", "design": {"base": "Hf", "second": "Ta", "second_percent": 24, "third": null, "third_percent": 0, "fourth": null, "fourth_percent": 0}, "nominal_atomic_percent": {"Hf": 24.36, "O": 67.95, "Ta": 7.69}, "method": "One cell of this glass, which learned potentials quenched from the melt and DFT then relaxed. One cell's values scatter about the glass's. Springs kept the hot anions from pairing. So fast a quench leaves more disorder than a real glass has, and the composition may really crystallise or unmix. VASP then calculated the cells in r²SCAN+rVV10 at one k-point, without spin. A cell counts as relaxed if no force is over 0.15 eV/Å. A learned potential proposes how the ions follow a strain or a field, and directions in which it slides are pinned. That can leave one cell's modulus a fifth too high. The moduli are Voigt's averages, an upper bound. Neighbours are counted within 1.32 times the cation's usual distance to its three nearest anions, and their means are over the cations. The mean bond length averages each kind of bond's median. The formation energy is from the elements' crystals and molecules, whose runs had their own cutoff and k-meshes, with no correction. The electrons' responses are plain r²SCAN's. The spectrum is of independent electrons on a finer mesh, with the empty bands raised by HSE06's shift. Tauc's line is fitted where α is 30,000 to 200,000 per cm, and no gap is given where it ends well below the cells' lowest transitions. The index is at 633 nm, from ε∞ in a finite field, with that spectrum's dispersion.", "check_against_measurements": {"summary": "Against measurements on dense films and bulk glasses of oxides and oxynitrides, this method's mean error, and its root-mean-square error in a change, were: density 1% low and 5% (45 cases); Young's modulus 18% low and 21% (29 cases); index 1% high and 3% (34 cases); dielectric constant κ 3% low and 37% (76 cases); Tauc gap 13% low and 23% (31 cases, and 1 with no value). Over amorphous materials of all sorts, they were 1% high and 2% for 50 bond lengths, and 1% high and 13% for 53 coordination numbers. No formation energy or thermal conductivity was compared.", "properties": {"density": {"bar": "met", "least_change_taken_as_resolved": "12%"}, "Young's modulus": {"bar": "missed, with an error in a change of 21% (23% among films), against a bar of 11% and 64% for predicting no change", "least_change_taken_as_resolved": "26%"}, "refractive index": {"bar": "missed, with an error in a change of 4.1% among films, against a bar of 3.5% and 19% for predicting no change", "least_change_taken_as_resolved": "7%"}, "dielectric constant κ": {"bar": "missed, with an error in a change of 37% (45% among films), against a bar of 15% and 90% for predicting no change", "least_change_taken_as_resolved": "57%"}, "Tauc gap": {"bar": "missed, with an error in a change of 23%, against a bar of 9% and 39% for predicting no change", "least_change_taken_as_resolved": "26%"}, "mean bond length": {"bar": "missed, with an error in a change of 2.7% among films, against a bar of 2% and 22% for predicting no change", "least_change_taken_as_resolved": "4%"}, "mean coordination number": {"bar": "missed, with an error in a change of 13% (15% among films), against a bar of 10% and 69% for predicting no change", "least_change_taken_as_resolved": "17%"}}}, "atoms_in_the_cell": {"Hf": 25, "O": 70, "Ta": 8}, "density_g_per_cm3": 9.034, "youngs_modulus_gpa": 125.636, "mean_coordination": 6.273, "mean_bond_length_angstrom": 2.078, "formation_energy_ev_per_atom": -3.531, "static_dielectric_constant": 20.306, "refractive_index": 2.108, "tauc_gap_ev": 5.034, "bulk_modulus_gpa": 116.565, "shear_modulus_gpa": 47.576, "electronic_dielectric_constant": 4.298, "hse06_gap_between_levels_at_gamma_ev": 4.812, "failures": [], "structure_from_the_learned_potential": {"cubic_cell_side_angstrom": 10.966, "positions_angstrom": {"Hf": [[2.6, 7.749, 7.968], [0.064, 2.58, 4.394], [10.497, 10.53, 4.258], [1.917, 4.772, 5.858], [1.089, 7.098, 10.904], [4.443, 5.301, 3.564], [5.983, 6.944, 8.582], [3.58, 0.902, 9.877], [2.35, 7.978, 3.475], [9.467, 0.639, 7.114], [5.709, 0.718, 7.162], [8.196, 2.692, 9.368], [0.877, 10.357, 8.744], [4.277, 7.122, 0.361], [7.131, 10.413, 4.358], [2.284, 10.53, 5.724], [5.267, 8.088, 5.366], [2.14, 3.375, 0.937], [4.653, 10.688, 2.309], [6.179, 9.81, 10.446], [5.449, 4.068, 0.491], [8.582, 0.79, 1.719], [8.011, 3.956, 3.023], [4.542, 3.769, 8.531], [9.516, 8.969, 10.574]], "O": [[5.697, 3.042, 6.618], [3.897, 0.865, 5.823], [7.01, 7.316, 6.743], [9.499, 7.289, 7.529], [4.453, 7.35, 3.516], [0.891, 8.357, 9.089], [2.651, 9.913, 2.29], [5.028, 8.218, 9.866], [7.054, 8.332, 4.005], [0.485, 7.18, 3.047], [1.203, 5.31, 1.024], [5.636, 5.898, 5.178], [9.683, 4.922, 2.354], [3.538, 3.786, 4.948], [1.769, 1.304, 8.781], [2.396, 10.199, 10.325], [6.385, 1.212, 5.116], [4.497, 7.712, 7.272], [1.154, 3.487, 10.161], [10.1, 2.113, 8.313], [0.416, 10.837, 6.743], [8.822, 10.241, 3.214], [7.609, 6.291, 9.472], [2.15, 1.319, 0.773], [2.549, 9.767, 7.593], [3.837, 2.971, 10.51], [0.208, 4.676, 4.688], [2.761, 6.809, 9.812], [4.945, 0.266, 0.367], [6.716, 0.403, 2.483], [2.461, 5.833, 3.961], [1.001, 9.264, 4.506], [6.348, 9.817, 6.345], [8.156, 4.024, 5.045], [10.104, 6.899, 10.213], [6.963, 3.37, 1.453], [9.259, 2.298, 2.948], [8.554, 1.679, 10.931], [6.281, 3.262, 9.675], [1.169, 0.905, 4.409], [4.307, 1.818, 8.222], [0.943, 2.924, 6.261], [8.303, 7.856, 1.145], [1.103, 3.317, 2.707], [2.637, 7.482, 1.394], [0.27, 8.72, 0.819], [5.856, 3.675, 3.866], [7.389, 8.802, 8.962], [9.598, 9.925, 8.448], [1.861, 6.56, 6.656], [3.819, 4.225, 1.809], [5.471, 5.268, 7.624], [7.606, 1.194, 7.834], [8.048, 10.189, 0.231], [4.922, 5.518, 10.075], [9.654, 1.273, 5.236], [10.803, 10.708, 10.529], [5.529, 8.748, 1.299], [3.268, 8.799, 5.212], [5.566, 6.032, 1.546], [10.932, 4.802, 8.053], [7.486, 5.901, 3.088], [9.244, 4.214, 10.039], [8.07, 4.534, 7.604], [5.238, 10.704, 8.909], [5.183, 9.888, 4.019], [2.635, 4.065, 7.805], [10.827, 0.184, 2.192], [4.134, 1.506, 3.083], [8.9, 9.856, 5.818]], "Ta": [[4.762, 2.263, 4.644], [8.307, 8.631, 7.264], [6.956, 7.453, 2.301], [1.253, 10.589, 1.003], [0.406, 5.346, 2.836], [0.893, 3.135, 8.362], [6.777, 4.577, 6.177], [9.302, 5.661, 8.877]]}}, "structure_relaxed_by_dft": {"cubic_cell_side_angstrom": 10.892, "positions_angstrom": {"Hf": [[2.636, 7.736, 7.958], [0.05, 2.535, 4.326], [10.395, 10.417, 4.19], [1.808, 4.77, 5.848], [1.117, 7.07, 10.845], [4.325, 5.254, 3.562], [5.955, 6.896, 8.6], [3.563, 0.884, 9.821], [2.278, 7.922, 3.45], [9.363, 0.608, 7.037], [5.65, 0.674, 7.118], [8.167, 2.695, 9.253], [0.859, 10.296, 8.664], [4.288, 7.042, 0.461], [7.076, 10.347, 4.321], [2.254, 10.455, 5.67], [5.206, 8.022, 5.318], [2.136, 3.383, 0.912], [4.595, 10.637, 2.319], [6.14, 9.737, 10.402], [5.474, 4.019, 0.489], [8.488, 0.839, 1.687], [7.938, 3.939, 3.017], [4.501, 3.752, 8.476], [9.464, 8.915, 10.495]], "O": [[5.638, 3.113, 6.54], [3.863, 0.869, 5.805], [7.009, 7.113, 6.677], [9.472, 7.211, 7.454], [4.363, 7.288, 3.426], [0.902, 8.309, 9.034], [2.601, 9.859, 2.312], [4.98, 8.155, 9.872], [6.97, 8.283, 4.009], [0.407, 7.152, 2.963], [1.2, 5.285, 1.008], [5.524, 5.881, 5.131], [9.593, 4.852, 2.231], [3.458, 3.779, 4.934], [1.775, 1.298, 8.711], [2.384, 10.114, 10.264], [6.332, 1.209, 5.106], [4.53, 7.712, 7.264], [1.168, 3.475, 10.069], [10.033, 2.066, 8.229], [0.402, 10.764, 6.684], [8.725, 10.144, 3.129], [7.609, 6.24, 9.441], [2.158, 1.325, 0.753], [2.56, 9.743, 7.554], [3.845, 2.954, 10.463], [0.109, 4.625, 4.652], [2.79, 6.753, 9.775], [4.915, 0.264, 0.378], [6.634, 0.42, 2.484], [2.346, 5.804, 3.955], [0.954, 9.15, 4.513], [6.34, 9.692, 6.315], [8.03, 3.917, 5.041], [10.074, 6.859, 10.15], [6.961, 3.222, 1.45], [9.204, 2.308, 2.946], [8.519, 1.652, 10.794], [6.261, 3.263, 9.608], [1.156, 0.856, 4.353], [4.31, 1.805, 8.177], [0.931, 2.861, 6.198], [8.31, 7.798, 1.116], [1.115, 3.301, 2.686], [2.604, 7.465, 1.394], [0.27, 8.7, 0.82], [5.754, 3.672, 3.739], [7.303, 8.719, 8.877], [9.506, 9.828, 8.369], [1.894, 6.552, 6.642], [3.78, 4.361, 1.728], [5.417, 5.262, 7.602], [7.528, 1.196, 7.771], [8.002, 10.131, 0.235], [4.94, 5.496, 10.041], [9.564, 1.219, 5.165], [10.723, 10.672, 10.427], [5.533, 8.684, 1.346], [3.227, 8.712, 5.191], [5.703, 5.974, 1.536], [0.01, 4.783, 7.898], [7.574, 5.906, 3.205], [9.284, 4.16, 9.972], [8.06, 4.482, 7.597], [5.186, 10.592, 8.854], [5.109, 9.837, 4.029], [2.617, 4.019, 7.728], [10.708, 0.233, 2.155], [4.06, 1.525, 3.077], [8.847, 9.748, 5.739]], "Ta": [[4.724, 2.29, 4.64], [8.243, 8.526, 7.182], [6.99, 7.387, 2.307], [1.227, 10.536, 0.992], [0.356, 5.307, 2.801], [0.888, 3.081, 8.278], [6.759, 4.669, 6.184], [9.305, 5.623, 8.827]]}}, "run_times": ["melt and quench on the learned potential PET-MAD-S 1.6 (with VASP's single points, to correct its pressure), 6 runs (100 to 103 atoms): 6,326 to 9,209 s each on 4 vCPUs (AMD EPYC, Intel Xeon).", "r²SCAN+rVV10 relaxation in VASP, 6 runs (100 to 103 atoms): 501 to 1,853 s each on 16 vCPUs (AMD EPYC, Intel Xeon).", "r²SCAN response to a field in VASP, 4 runs (100 to 103 atoms): 961 to 1,873 s each on 16 vCPUs (AMD EPYC, Intel Xeon).", "r²SCAN+rVV10 force constants in VASP, 4 runs (100 to 103 atoms): 586 to 810 s each on 16 vCPUs (AMD EPYC, Intel Xeon).", "r²SCAN+rVV10 elastic constants in VASP, with no result: 1,499 s on 16 vCPUs (AMD EPYC).", "HSE06 levels in VASP, 4 runs (100 to 103 atoms): 308 to 365 s each on 16 vCPUs (AMD EPYC, Intel Xeon).", "r²SCAN optical spectrum in VASP, 4 runs (100 to 103 atoms): 833 to 1,070 s each on 16 vCPUs (AMD EPYC).", "r²SCAN+rVV10 elastic constants in VASP, 5 runs (103 atoms): 929 to 1,603 s each on 16 vCPUs (AMD EPYC, Intel Xeon)."]}